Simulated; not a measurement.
{"formula": "MgInVO4", "space_group": "P4_122", "property": "magnetocrystalline anisotropy and orbital moments", "method": {"name": "r²SCAN with spin–orbit coupling, in the projected form, by second variation, without the spins' canting", "program": "dft", "known_error": "Our tests hardly cover such a crystal, and so don't give its error. r²SCAN has no unique form for spins that can tilt. On 60 random magnets with small cells, in the DFT code but with older PAW data and coarser k-meshes, the spin–orbit part in its multicollinear form, which we trust less, differed from the projected form's by a median of 21%, and had the other sign for 6."}, "notes": ["These values belong to the calculated collinear order, which may well not be the real one, and another order would have others.", "Spin–orbit coupling is added to the collinear state by second variation. In r²SCAN the spin moments within atomic spheres are V ±1.50 μB. This calculation leaves out the U, so its moments and gap differ from the ground state's. Without spin–orbit coupling, and on a rough k-mesh, the gap is about 0.8 eV.", "The anisotropy is for 0 K, and includes the dipolar energy. We haven't tested the orbital moments against measurements.", "The remaining notes are on the crystal's structure and ground state.", "In our tests on oxides, the gap in r²SCAN with a U missed measured ones by 0.5 eV on average, and was about as often too wide as too narrow.", "r²SCAN+U can choose the wrong magnetic order, or give one to a crystal that really has none."], "caution": "Some of these results are doubtful; see the notes after them.", "structure": {"cell": {"a": 6.079, "c": 8.731}, "sites": [["Mg", "4a", 0, 0.2499, 0], ["In", "4c", 0.2484, 0.2484, 0.375], ["V", "4b", 0.5, 0.2506, 0], ["O", "8d", 0.0281, 0.2583, 0.7604], ["O", "8d", 0.2572, 0.4765, 0.987]], "relaxed_in": "r²SCAN+U (U = 1 eV on V)", "starting_structure": "a calculated one from the Open Quantum Materials Database"}, "values": {"anisotropy_constant_MJ_per_m3": -0.21, "anisotropy_energy_meV_per_magnetic_atom": -0.11, "easy_plane_at_right_angles_to": "c", "direction_is_clear_of_the_known_error": null, "orbital_moments_μB": {"spins along c": {"V": -0.012}, "spins along a": {"V": -0.036}}}, "ground_state": {"method": "r²SCAN+U", "program": "dft", "energy_above_hull_meV_per_atom": 21, "magnetic_order": "antiferromagnetic"}, "notes_on_the_results": {"notes": ["In the calculated order, spins are opposed in all of the V–V pairs at 3.06 Å. The real crystal's pattern can be another.", "These values may be far off, even in sign, since it is an insulator whose V has 2 of one spin's d orbitals, and none of the other's, over 80% full.", "The spins come out lying in the plane at right angles to c. Along c they cost 0.106 meV per magnetic atom more, so K = −0.211 MJ/m³. In our tests on insulators semilocal functionals have missed by as much as this K, so which direction is easiest is in some doubt.", "In meV per magnetic atom, the energy along a less that along c is made of −0.106 from spin–orbit coupling in second variation and +0.000 from the dipolar fields between the atoms (without a sample's shape). Half the change in each element's spin–orbit energy is Mg +0.000, In +0.002, V −0.106, O −0.003. That splits what two elements cause together equally between them, and would add up to the first part if second order were exact.", "Orbital moments are means over a site's atoms, projected on orthogonalised (Löwdin) atomic orbitals, in second variation, and positive where parallel to the atom's spin.", "The dipolar part is summed over the spin density of the run without spin–orbit coupling. It leaves out each atom's field on itself, taking an atom to be all the points that lie nearest to it. With touching spheres as the atoms, it would be +0.001 meV per magnetic atom, in place of +0.000.", "In its projected form, r²SCAN sees the spin density only along the direction that is being tested, so a tilt of the spins away from that direction has no exchange field. Symmetry lets the spins cant when they lie along some of these directions. The projected form leaves out the energy of that canting, which can exceed the whole anisotropy, and reverse its sign. Second variation in the multicollinear form, which includes canting but can also give an ion a false anisotropy, above all one of spin ½, would make the whole energy along a less that along c +0.017 meV per magnetic atom, in place of −0.106, and c the easiest direction.", "The finest k-mesh has 600 points, with a smearing of 0.05 eV. The directions are compared by their free energies at that smearing. The PAW data and the cutoff, of 594 eV, are the defaults of the DFT code."]}, "run_times": {"this_property": ["r²SCAN single point, 2 runs (28 atoms, spin-polarised): 75 s (32 k-points) and 2.0 min (75 k-points) on 8 vCPUs (Intel Xeon).", "NumPy and SciPy, dipolar sum over the spin density: 40 s on 8 vCPUs (Intel Xeon).", "r²SCAN single point with force-theorem magnetic anisotropy, continued from the converged state, 2 runs (28 atoms, 75 k-points, 600-point k-mesh for the non-self-consistent bands, spin-polarised): 19 to 23 min each on 8 vCPUs (Intel Xeon).", "Together these used 6.2 vCPU-hours."]}}